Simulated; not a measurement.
{"formula": "Na2Cu2Se3", "space_group": "C2/m", "property": "electric field gradients and quadrupole couplings", "method": {"name": "r²SCAN", "program": "dft", "known_error": "In our tests on 74 crystals, 83 quadrupole couplings of various elements lay typically 10% from the measured ones, and within 25% four times in five, though small ones can be far off."}, "notes": ["The gradients are for atoms at rest. Vzz is the tensor's principal value of largest size. A coupling is the size of eQVzz/h, for the isotope's tabulated quadrupole moment Q (Stone, IAEA, INDC(NDS)-0833, 2021). A site's number counts its element's sites in the structure's order."], "caution": "Some of these results are doubtful; see the notes after them.", "structure": {"cell": {"a": 15.761, "b": 3.957, "c": 11.275, "beta": 124.85}, "sites": [["Na", "4i", 0.1146, 0, 0.4631], ["Na", "4i", 0.2323, 0, 0.836], ["Cu", "4i", 0.0823, 0, 0.154], ["Cu", "4i", 0.4747, 0, 0.1873], ["Se", "4i", 0.1082, 0, 0.9575], ["Se", "4i", 0.3393, 0, 0.6979], ["Se", "4i", 0.4346, 0, 0.368]], "relaxed_in": "r²SCAN", "starting_structure": "a calculated one from the Alexandria database"}, "values": {"sites": {"Na1": {"Vzz_1e21_V_per_m2": -0.19, "asymmetry": 0.71, "isotope": "23Na", "quadrupole_coupling_size_MHz": 0.469, "highest_NQR_line_MHz": 0.254}, "Na2": {"Vzz_1e21_V_per_m2": -0.58, "asymmetry": 0.75, "isotope": "23Na", "quadrupole_coupling_size_MHz": 1.47, "highest_NQR_line_MHz": 0.801}, "Cu1": {"Vzz_1e21_V_per_m2": 1.61, "asymmetry": 0.98, "isotope": "63Cu", "quadrupole_coupling_size_MHz": 8.55, "highest_NQR_line_MHz": 4.91}, "Cu2": {"Vzz_1e21_V_per_m2": -0.42, "asymmetry": 0.29, "Vzz_axis": "at 85° to its shortest bond (to Se)", "isotope": "63Cu", "quadrupole_coupling_size_MHz": 2.24, "highest_NQR_line_MHz": 1.14}, "Se1": {"Vzz_1e21_V_per_m2": 7.1, "asymmetry": 0.19}, "Se2": {"Vzz_1e21_V_per_m2": -13.7, "asymmetry": 0.87}, "Se3": {"Vzz_1e21_V_per_m2": 52.7, "asymmetry": 0.12}}}, "ground_state": {"method": "r²SCAN", "program": "dft", "energy_above_hull_meV_per_atom": 21, "magnetic_order": "none"}, "notes_on_the_results": {"notes": ["At Cu1, a coarser mesh of k-points changes the gradient by 6%.", "At Cu2, a coarser mesh of k-points changes the gradient by 17%.", "By Löwdin's projections, Cu1's d orbitals hold 9.74 electrons, and dxy + dx²−y² − (dxz + dyz)/2 − dz² is +0.03, with z along the axis of Vzz; Cu2's d orbitals hold 9.73 electrons, and dxy + dx²−y² − (dxz + dyz)/2 − dz² is −0.03, with z along the axis of Vzz. These counts move charge from anions to cations, so they compare only between sites with like neighbours, and to about 0.03 electron. A positive imbalance makes Vzz more positive, but uneven p orbitals, which aren't counted, often outweigh it.", "At Na1, Na2, Se1, Se2 and Se3, a coarser mesh of k-points may change the gradient by up to a quarter, or by 0.04 × 10²¹ V/m² where it is small.", "Where the asymmetry is near 1, Vzz's sign and axis say little."]}, "run_times": {"this_property": ["r²SCAN single point with electric field gradients, 2 runs (14 atoms): 33 s (375 k-points) and 51 s (735 k-points) on 16 vCPUs (Intel Xeon).", "r²SCAN single point (14 atoms, 375 k-points): 50 s on 16 vCPUs (Intel Xeon).", "Together these used 36 vCPU-minutes."]}}